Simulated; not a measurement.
{"material": "amorphous SiO₂/largely crystalline HfO₂ with an oxide layer of 75% Sc and 25% C", "family": "dipole layers between amorphous silica and largely crystalline hafnia", "design": {"dopant": "Sc", "codopant": "C", "share": 25}, "added_cations_1e14_per_cm2": {"C": 1.81, "Sc": 5.44}, "method": "Learned potentials made this structure. NEP89 quenched the two films, and PET-MAD relaxed them, and then, with every mass set to 25 u, melted the middle of the stack at 5000 K, held it at 3200 K for 4.5 ps, cooled it to 1400 K in 9 ps and then to 100 K, and relaxed it. r²SCAN at 500 eV (PAW, Γ point, dipole correction) then relaxed it for up to 12 steps, towards 0.12 eV/Å. Atoms tagged 0 stayed where the potentials put them, and those tagged 2 moved as one body. The undoped stacks' and crystalline oxides' values were calculated beforehand in the DFT code, with the same PAW files. A threshold shift is the vacuum step of a blank, which is the same stack with a layer of HfO₂, less this stack's. In trials with C alone, no chain of bonds joined the silica to the hafnia in 12 of 16 cells. The shift of such a cell is that of two separate faces with the oxide between them, and not of a bonded gate stack. About half of the carbon was free CO₂.", "check_against_measurements": "This method missed its check: for six elements, differences between mean shifts were 0.32 V off, where 0.25 was allowed and predicting no change gives 0.44. That supports a large change's direction, and not its size. The other quantities are unchecked. No measured shift was compared for C. Measured with Sc alone, in other stacks: −0.05 V for a whole film of its oxide, with fixed charge taken out (Adachi et al., ECS Transactions 11(4), 157, 2007).", "limits": "There is no silicon channel, gate metal or fixed charge, and the layer was put at the interface by hand. The potentials have no explicit long-range electrostatics. PET-MAD's energies favour large dipoles more than r²SCAN's do, so it probably exaggerates differences between layers. The slab's free faces can set its gap. The melt's height is fixed by an assumed volume for each oxide, which the added thickness mostly repeats.", "note": "This is one small glass. Its step scatters from glass to glass by 0.6 to 1.2 V, depending on the layer, so only the mean of many is a prediction. A state's shares are as the DFT code divides it among the atoms, and another division would give other shares.", "zero_of_the_shifts": "The blank only adds HfO₂ to HfO₂, which should shift nothing, yet its vacuum step lies 0.26 ± 0.05 V from that of the stack with no layer, for an unknown cause. So the zero of these shifts is unsure by about that much, and those from the blank were mostly more negative than the measured ones. This layer's mean shift is negative from the blank and positive from the stack with no layer, so the calculation doesn't show which way it moves a threshold.", "threshold_shift_of_all_cells_V": {"mean": -0.112, "standard_error": 0.085, "cells": 128, "mean_from_the_stack_with_no_layer": 0.152}, "r2SCAN": {"vacuum_step_hafnia_less_silica_eV": -2.08, "slab_gap_eV": 4.082, "highest_filled_state_shares": {"O": 0.95, "Si": 0.03, "Hf": 0.0, "Sc": 0.02, "C": 0.0}, "lowest_empty_state_shares": {"O": 0.42, "Si": 0.0, "Hf": 0.52, "Sc": 0.05, "C": 0.0}, "threshold_shift_V": 0.657, "largest_force_left_eV_per_angstrom": 0.078, "dopants": {"C": {"effective_coordination_number": 2.97, "oxygen_bond_angstrom": 1.281, "share_of_its_oxygens_on_Si": 0.0, "share_of_its_oxygens_on_Hf": 0.5}, "Sc": {"effective_coordination_number": 5.1, "oxygen_bond_angstrom": 2.089, "share_of_its_oxygens_on_Si": 0.13, "share_of_its_oxygens_on_Hf": 0.78}}, "Si_O_Si_bridges": 43, "oxygens_on_one_Si": 10, "O_O_bonds": 0}, "structure_from_the_learned_potentials": {"cell_angstrom": [10.5, 10.5, 29.0], "elements": "O O Si O O O O O O Si Si O Si Si Si O O O Si O O O Si O O O Si Si O O Si O O O Si O Si O O Si O O O O O Si O Si O Si Si O O Si Si Si O O O O O Si O O O O Si Si O O O O Hf Hf O Hf O O Hf O Hf O O Hf Hf O Hf O Hf O O O O O O Hf O O O O O Hf O Hf O O Hf Hf O O Hf O O O O O O O O O Hf O O O O Hf O O Hf Hf Hf O O Hf O Hf Hf O O O O O Hf O O Sc O O O O O O O O O Sc Sc Sc O Sc C O Sc O C", "tags": "100001000111110101000100000111101001000111011101100111001001000100101010111212121111222121222211111122111121212122212122121122121111222222221122111111111111111111111", "positions_angstrom": [[5.23, 4.103, 10.068], [2.27, 1.735, 8.346], [4.449, 5.534, 6.149], [8.019, 7.15, 5.156], [8.524, 3.012, 6.38], [0.165, 4.97, 10.472], [5.318, 6.712, 5.408], [0.569, 9.319, 8.596], [6.514, 10.289, 7.646], [2.806, 0.744, 9.514], [2.405, 7.726, 11.982], [5.816, 8.803, 9.762], [9.354, 1.527, 12.147], [1.588, 0.229, 12.145], [6.81, 8.898, 8.464], [8.49, 2.312, 13.314], [5.598, 1.404, 5.783], [8.333, 9.017, 9.068], [6.651, 0.181, 6.048], [6.735, 7.722, 7.354], [9.37, 0.597, 7.8], [1.628, 0.372, 17.994], [8.494, 4.187, 7.493], [1.124, 5.967, 8.272], [9.398, 8.479, 6.847], [2.342, 7.92, 7.125], [1.857, 1.486, 6.758], [9.414, 3.966, 10.172], [4.063, 1.229, 10.4], [2.262, 6.751, 13.294], [6.867, 5.424, 11.759], [7.057, 4.287, 8.193], [3.456, 3.257, 11.946], [2.818, 5.676, 6.054], [5.484, 4.293, 8.538], [1.909, 3.846, 14.893], [4.62, 2.615, 6.281], [8.17, 0.663, 5.611], [8.886, 5.684, 7.077], [5.588, 8.184, 11.257], [1.741, 9.142, 12.423], [5.227, 5.164, 12.151], [1.88, 10.378, 6.526], [3.989, 7.82, 11.5], [9.653, 2.574, 10.947], [1.427, 5.814, 9.897], [4.791, 5.529, 7.744], [5.398, 5.797, 16.408], [5.918, 9.07, 12.613], [1.972, 9.331, 7.76], [1.638, 6.504, 6.805], [7.99, 4.668, 10.74], [0.264, 0.932, 12.736], [4.107, 4.498, 11.165], [9.27, 1.555, 6.476], [6.573, 7.714, 5.734], [1.519, 7.224, 10.702], [0.367, 1.914, 6.199], [4.869, 4.063, 5.549], [5.482, 1.641, 12.612], [4.868, 2.918, 7.883], [9.285, 6.987, 6.194], [3.149, 9.836, 8.752], [6.676, 6.954, 11.242], [9.59, 3.572, 8.521], [6.321, 9.27, 5.261], [4.043, 1.736, 11.967], [9.541, 9.507, 8.103], [1.586, 0.536, 10.56], [3.066, 2.214, 5.961], [2.884, 5.166, 10.319], [0.346, 6.641, 5.803], [2.128, 5.844, 15.072], [4.817, 4.404, 19.684], [10.123, 0.418, 20.208], [3.199, 0.819, 22.307], [6.451, 5.945, 20.257], [8.449, 9.911, 21.828], [8.249, 1.835, 19.165], [6.698, 7.506, 23.841], [8.306, 5.088, 19.653], [6.978, 3.558, 19.392], [1.346, 3.408, 18.061], [5.376, 2.359, 16.554], [10.199, 6.067, 22.318], [3.195, 4.693, 23.792], [8.452, 3.402, 23.414], [3.507, 8.801, 19.238], [4.95, 8.654, 23.412], [6.351, 8.862, 19.5], [1.45, 7.183, 22.026], [4.948, 1.938, 22.021], [4.949, 7.185, 22.023], [3.197, 9.943, 23.775], [1.083, 8.955, 15.895], [8.582, 9.147, 19.762], [8.335, 0.325, 11.854], [6.511, 1.26, 17.804], [6.815, 0.827, 20.26], [5.192, 6.059, 18.037], [10.197, 7.505, 23.841], [3.199, 6.066, 22.318], [3.23, 0.742, 20.118], [10.164, 6.931, 17.944], [9.564, 8.222, 16.481], [10.425, 5.758, 20.063], [6.698, 6.069, 22.315], [0.986, 4.022, 19.92], [10.203, 2.253, 23.834], [4.441, 3.385, 17.995], [8.449, 8.657, 23.413], [6.885, 2.005, 15.221], [8.454, 4.661, 21.835], [1.453, 1.937, 22.016], [1.444, 9.909, 21.828], [9.635, 3.254, 19.836], [6.701, 9.949, 23.784], [3.57, 6.011, 20.176], [4.954, 9.91, 21.829], [10.204, 4.695, 23.792], [1.587, 9.863, 19.646], [3.199, 2.249, 23.841], [0.98, 6.04, 16.654], [8.455, 7.222, 19.076], [4.944, 4.659, 21.835], [4.948, 3.402, 23.416], [3.829, 2.723, 15.122], [6.699, 4.696, 23.786], [4.917, 7.453, 19.571], [5.608, 8.603, 14.62], [7.776, 3.797, 14.542], [8.482, 10.314, 18.264], [8.448, 7.186, 22.024], [10.201, 0.818, 22.308], [6.699, 2.256, 23.837], [1.449, 8.653, 23.412], [6.699, 0.82, 22.309], [3.201, 7.503, 23.844], [10.198, 9.947, 23.783], [8.45, 1.937, 22.021], [7.497, 5.211, 13.219], [3.015, 3.437, 20.072], [1.452, 3.402, 23.414], [1.449, 4.658, 21.833], [1.867, 1.745, 15.523], [2.848, 2.062, 18.511], [3.897, 5.8, 15.758], [2.927, 0.886, 12.804], [9.169, 5.118, 17.816], [4.082, 0.873, 17.302], [3.946, 9.247, 15.283], [0.184, 8.465, 19.204], [6.192, 4.394, 16.052], [8.95, 2.228, 17.27], [6.15, 7.045, 15.713], [2.595, 10.386, 16.209], [5.21, 0.067, 19.273], [10.226, 3.691, 16.829], [6.923, 9.946, 15.02], [8.024, 0.569, 16.418], [10.321, 9.174, 15.998], [9.495, 4.26, 15.14], [6.999, 0.654, 13.249], [9.802, 10.269, 15.655], [2.558, 2.746, 15.173]]}, "structure_after_r2SCAN": {"cell_angstrom": [10.5, 10.5, 29.0], "elements": "O O Si O O O O O O Si Si O Si Si Si O O O Si O O O Si O O O Si Si O O Si O O O Si O Si O O Si O O O O O Si O Si O Si Si O O Si Si Si O O O O O Si O O O O Si Si O O O O Hf Hf O Hf O O Hf O Hf O O Hf Hf O Hf O Hf O O O O O O Hf O O O O O Hf O Hf O O Hf Hf O O Hf O O O O O O O O O Hf O O O O Hf O O Hf Hf Hf O O Hf O Hf Hf O O O O O Hf O O Sc O O O O O O O O O Sc Sc Sc O Sc C O Sc O C", "tags": "100001000111110101000100000111101001000111011101100111001001000100101010111212121111222121222211111122111121212122212122121122121111222222221122111111111111111111111", "positions_angstrom": [[5.268, 4.129, 10.076], [2.27, 1.735, 8.346], [4.449, 5.534, 6.149], [8.019, 7.15, 5.156], [8.524, 3.012, 6.38], [0.181, 5.014, 10.469], [5.318, 6.712, 5.408], [0.569, 9.319, 8.596], [6.514, 10.289, 7.646], [2.861, 0.753, 9.491], [2.51, 7.707, 11.924], [5.817, 8.802, 9.737], [9.632, 1.539, 12.052], [1.768, 0.191, 12.159], [6.81, 8.898, 8.464], [8.761, 2.414, 13.132], [5.598, 1.404, 5.783], [8.332, 9.019, 9.069], [6.651, 0.181, 6.048], [6.735, 7.722, 7.354], [9.37, 0.597, 7.8], [2.116, 0.421, 17.821], [8.494, 4.187, 7.493], [1.124, 5.967, 8.272], [9.398, 8.479, 6.847], [2.342, 7.92, 7.125], [1.857, 1.486, 6.758], [9.494, 3.941, 10.152], [4.154, 1.245, 10.322], [2.44, 6.672, 13.187], [6.922, 5.357, 11.705], [7.057, 4.287, 8.193], [3.563, 3.198, 11.953], [2.818, 5.676, 6.054], [5.484, 4.293, 8.538], [2.261, 3.818, 14.889], [4.62, 2.615, 6.281], [8.17, 0.663, 5.611], [8.886, 5.684, 7.077], [5.667, 8.104, 11.191], [1.86, 9.102, 12.441], [5.289, 5.12, 12.189], [1.88, 10.378, 6.526], [4.073, 7.799, 11.435], [9.926, 2.545, 10.832], [1.461, 5.815, 9.89], [4.791, 5.529, 7.744], [5.859, 5.797, 16.245], [6.122, 8.934, 12.53], [1.972, 9.331, 7.76], [1.638, 6.504, 6.805], [8.041, 4.531, 10.743], [0.49, 0.966, 12.76], [4.15, 4.483, 11.19], [9.27, 1.555, 6.476], [6.573, 7.714, 5.734], [1.59, 7.241, 10.659], [0.367, 1.914, 6.199], [4.869, 4.063, 5.549], [5.673, 1.613, 12.486], [4.868, 2.918, 7.883], [9.285, 6.987, 6.194], [3.149, 9.836, 8.752], [6.695, 6.83, 11.057], [9.59, 3.572, 8.521], [6.321, 9.27, 5.261], [4.207, 1.696, 11.898], [9.541, 9.507, 8.103], [1.697, 0.513, 10.584], [3.066, 2.214, 5.961], [2.898, 5.128, 10.361], [0.346, 6.641, 5.803], [2.569, 5.815, 14.958], [5.325, 4.458, 19.491], [10.65, 0.508, 19.998], [3.727, 0.899, 22.095], [6.962, 6.016, 20.046], [8.976, 9.991, 21.616], [8.785, 1.893, 18.945], [7.225, 7.586, 23.63], [8.807, 5.144, 19.443], [7.49, 3.608, 19.191], [1.823, 3.433, 17.866], [5.828, 2.346, 16.386], [10.726, 6.147, 22.106], [3.722, 4.772, 23.58], [8.98, 3.482, 23.203], [4.026, 8.868, 19.021], [5.478, 8.734, 23.2], [6.856, 8.91, 19.274], [1.978, 7.263, 21.814], [5.475, 2.017, 21.81], [5.477, 7.265, 21.812], [3.724, 10.023, 23.563], [1.54, 8.941, 15.782], [9.032, 9.209, 19.556], [8.602, 0.339, 11.795], [7.005, 1.256, 17.607], [7.368, 0.85, 20.046], [5.628, 6.042, 17.867], [10.725, 7.585, 23.629], [3.727, 6.146, 22.106], [3.748, 0.802, 19.92], [10.65, 6.988, 17.772], [9.998, 8.218, 16.28], [10.939, 5.828, 19.857], [7.226, 6.149, 22.103], [1.489, 4.089, 19.707], [10.73, 2.332, 23.623], [4.963, 3.365, 17.855], [8.977, 8.736, 23.201], [7.31, 2.024, 15.044], [8.982, 4.741, 21.623], [1.981, 2.017, 21.804], [1.972, 9.988, 21.616], [10.144, 3.314, 19.646], [7.229, 10.028, 23.572], [4.074, 6.085, 19.991], [5.482, 9.989, 21.617], [10.731, 4.775, 23.581], [2.064, 9.919, 19.46], [3.726, 2.329, 23.63], [1.48, 6.032, 16.552], [8.946, 7.282, 18.881], [5.472, 4.739, 21.624], [5.476, 3.482, 23.205], [4.235, 2.769, 15.01], [7.227, 4.775, 23.574], [5.41, 7.505, 19.356], [6.072, 8.572, 14.525], [8.159, 3.876, 14.406], [9.016, 10.36, 18.048], [8.975, 7.266, 21.812], [10.728, 0.897, 22.096], [7.226, 2.335, 23.626], [1.977, 8.732, 23.201], [7.226, 0.9, 22.098], [3.729, 7.583, 23.632], [10.726, 10.026, 23.571], [8.978, 2.016, 21.81], [7.617, 5.279, 13.155], [3.512, 3.507, 19.874], [1.979, 3.481, 23.202], [1.977, 4.737, 21.621], [2.32, 1.689, 15.386], [3.336, 2.11, 18.328], [4.379, 5.814, 15.555], [3.164, 0.782, 12.763], [9.668, 5.162, 17.625], [4.559, 0.874, 17.118], [4.414, 9.156, 15.241], [0.691, 8.518, 19.016], [6.637, 4.387, 15.924], [9.437, 2.294, 17.042], [6.668, 7.037, 15.62], [3.065, 10.352, 16.07], [5.713, 0.116, 19.059], [10.73, 3.763, 16.572], [7.334, 9.983, 14.861], [8.518, 0.596, 16.211], [10.774, 9.163, 15.82], [9.896, 4.374, 14.933], [7.268, 0.762, 13.157], [10.272, 10.257, 15.444], [2.967, 2.726, 15.082]]}, "run_times": ["melt and quench of 2 cells with the learned potential PET-MAD, 64 runs (165 atoms): 2,082 to 5,912 s each on 4 vCPUs (AMD EPYC, Intel Xeon).", "r²SCAN relaxation, 128 runs (165 atoms): 123 to 1,053 s each on 16 vCPUs (AMD EPYC, Intel Xeon).", "HSE06 single point, 4 runs (165 atoms): 531 to 640 s each on 16 vCPUs (AMD EPYC, Intel Xeon)."]}